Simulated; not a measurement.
{"title": "HI turning OH into H₂O, on hydroxylated monoclinic ZrO₂(-111), with 2.3 terminal OH, 2.3 bridging OH and 2.3 H₂O per nm²", "sort": "an anion's removal by an acid", "process": "chemical etching, by neutral molecules or atoms in a vacuum, with no ions, light or solvent", "equation": "*Zr + *OH + HI(g) → *Zr–I + H₂O(g)", "notation": "A star marks an atom that is bound to the rest of the solid, a dot a dangling bond, and (g) one molecule or atom in the gas.", "surface": "hydroxylated monoclinic ZrO₂(-111), with 2.3 terminal OH, 2.3 bridging OH and 2.3 H₂O per nm².", "molecules": ["HI, hydrogen iodide"], "series": [{"series": "A molecule parts over two of the surface's atoms (the proton's relay: none; the surface: hydroxylated monoclinic ZrO₂(-111), with 2.3 terminal OH, 2.3 bridging OH and 2.3 H₂O per nm²; the atoms to which its halves are drawn: Zr and OH)", "what_changes": "the etchant", "here": "HI"}, {"series": "A molecule parts over two of the surface's atoms (the etchant: HI; the proton's relay: none; the atoms to which its halves are drawn: a cation and OH)", "what_changes": "the surface and its site", "here": "hydroxylated monoclinic ZrO₂(-111), with 2.3 terminal OH, 2.3 bridging OH and 2.3 H₂O per nm²; Zr and OH"}], "method": {"slab": "The slab was cut from the bulk crystal, with 3 trilayers, of which the lowest is held. Water was partly split on it, at places that were sought with the learned potential PET-MAD and ranked in r²SCAN+rVV10. Its back has the same ending, which is held too. For this record DFT relaxed all but the 54 held atoms of the slab's 144 (Zr₃₆H₂₄O₈₄), in a periodic cell of 11.97 by 12.18 Å at 114° (1.33 nm²) that is 27.5 Å high. The cell's sides and the held atoms' places were set beforehand, with our DFT code, another plane-wave PAW code.", "dft": "Plane-wave PAW DFT in VASP 6.6.1, with a cutoff of 500 eV, the Γ point alone, Gaussian smearing of 0.01 eV and a dipole correction. Each gas is one molecule in a box, at the same cutoff. The PAW datasets are VASP's H_GW, I, O_GW_new and Zr_sv_GW, whose projectors are applied in real space on slabs. Structures were converged on r²SCAN+rVV10's own forces, to 0.03 eV/Å unless a doubt says otherwise, by our optimiser, in which a learned potential only chooses the next point. Each energy is then a single point from a fresh start, with its total moment held at a whole number. Where a closed shell on a slab had orbitals that polarise easily, or a narrow gap, a start with opposed moments was tried too, and a triplet if that won, if the gap was narrow or, in r²SCAN+rVV10, if one atom had filled and empty levels close together. A molecule with a small gap was tried at other total moments. Other methods began from r²SCAN+rVV10's moments, and on a slab kept an open shell's total. The lowest state is given, and that search can miss a lower one. The values in HSE06-D3(BJ), rev-vdW-DF2 and RPBE are such single points on r²SCAN+rVV10's structures, and not those methods' own minima or saddles. RPBE has no dispersion term, so can put a state that dispersion binds, as it does a large adsorbed molecule, far too high. Short launches in RPBE start each run, seed its spins, and print the charges of r²SCAN+rVV10's orbitals, which they then hold still. Their energies and forces, of which VASP can warn, aren't used. HSE06's exact exchange is on VASP's coarser grid (PRECFOCK = Fast), which by an estimate puts about 1% of such cases off by 0.02 to 0.05 eV, or over 10% of a small value.", "search": "Paths were searched with the potential PET-MAD (PET-MAD-S 1.6, learned from r²SCAN without spin), with D3(BJ) added. From 5 choices of reacting atoms it relaxed 154 poses with the bonds half made, tried to climb from 7 of them to saddles, and drove the bonds from 16 other starts, and found 16 paths, repeats included. The choices were of these sorts: over two bonded atoms; over two atoms that aren't bonded. One of the lowest paths was then tried in DFT. A lower path, or another reaction altogether, may exist. Any barrier between the gas and the path's start wasn't searched for in DFT. Beside those counts, a second search from 27 new starts, with another learned potential, offered DFT two further paths. The lowest product was also sought by a second search, from new starts.", "zero_point_terms": "They are harmonic, from the vibrations of 13 atoms at and around the reacting bonds, with all the others held. DFT's are from central differences of 0.03 Å, which soften the turning of an X–H, so that a free H₂'s or HF's reads up to about 200i cm⁻¹. "}, "known_errors": ["This sort of step hasn't been checked against measurements. Where 17 saddles from the same search were set against experiments, mostly for small molecules on silicon and metals, r²SCAN+rVV10's energy from the gas was off by 0.38 eV on average (70% of their mean size), and too low in 16. These checks, and any counts of repeated searches, are from calculations in our DFT code, another code. The quickest 26 of 28 steps that were searched afresh in both codes had the same sort of outcome, though in one a search found only a part of the path. Their r²SCAN+rVV10 barriers and other energies differed by a mean 0.018 eV (under 2%), and by at most 0.05 eV but for two reaction energies (0.13 and 0.28 eV), whose searches probably found different products. The other 2 weren't compared.", "In a random 44 steps with a whole barrier, a harder search from another seed moved that by a mean 0.04 eV (3%), and lowered no highest saddle by over 0.05 eV, but in two it found only a barrier 0.3 or 0.5 eV (5 or 48%) higher. Of eight with a partial or stray path, it lowered one by 1.05 eV (75% of those barriers' mean). Of 11 with no barrier, it gave a saddle in one. ", "Energies are electronic ones, extrapolated to no smearing, with no zero-point, thermal or entropy terms and no spin–orbit coupling. They hold for this slab and coverage, and the slab's size wasn't varied for this case."], "reacting_bonds": {"mechanism_searched": "The molecule's I goes to Zr. Its H goes to OH, which leaves as H₂O.", "site_and_mechanism": "over two atoms that aren't bonded", "bonds_to_form": ["Zr115–I145", "O131–H146"], "bonds_to_break": ["I145–H146"], "bonds_free_to_break_or_stay": ["O131–Zr105"]}, "outcome": "No barrier was found along this path. DFT followed it downhill to the reacted state. It starts 0.22 eV below the reactants apart, with the gas's nearest atom 2.4 Å from one of the surface's. The step's largest rise is from the path's end to the products apart.", "values": [{"quantity": "barrier from the path's start to its end", "definition": "No saddle was found, in r²SCAN+rVV10. The other methods didn't test that.", "eV": {"r²SCAN+rVV10": 0.0}}, {"quantity": "largest rise", "definition": "Each method's own largest rise from one state to a later one, between the reactants and the products, among the states that it calculated. In r²SCAN+rVV10 it's from the path's end to the products apart.", "eV": {"r²SCAN+rVV10": 1.19, "HSE06-D3(BJ)": 1.1, "rev-vdW-DF2": 1.05, "RPBE": 0.4}, "agreement": "The slab's 3 methods with dispersion span 0.14 eV, or 12% of r²SCAN+rVV10's value.", "zero_point_term_to_add_eV": {"r²SCAN+rVV10": -0.13}}, {"quantity": "reaction energy", "definition": "The energy of the products apart less that of the reactants apart. It's negative where the step releases energy. The surface after was relaxed from this path's end, and may not be in its lowest form.", "eV": {"r²SCAN+rVV10": -0.52, "HSE06-D3(BJ)": -0.81, "rev-vdW-DF2": -0.47, "RPBE": -0.49}, "agreement": "The slab's 3 methods with dispersion agree on the sign, and span 0.34 eV, or 65% of r²SCAN+rVV10's value. RPBE, without dispersion, has the same sign as r²SCAN+rVV10.", "zero_point_term_to_add_eV": {"r²SCAN+rVV10": 0.05}}, {"quantity": "reaction energy before anything leaves", "definition": "The energy of the path's end less that of the reactants apart.", "eV": {"r²SCAN+rVV10": -1.71, "HSE06-D3(BJ)": -1.91, "rev-vdW-DF2": -1.52, "RPBE": -0.89}, "agreement": "The slab's 3 methods with dispersion agree on the sign, and span 0.39 eV, or 23% of r²SCAN+rVV10's value. RPBE, without dispersion, has the same sign as r²SCAN+rVV10.", "zero_point_term_to_add_eV": {"r²SCAN+rVV10": 0.19}}, {"quantity": "desorption energy of what leaves", "definition": "The energy of the products apart less that of the path's end. It includes the surface's relaxation afterwards, and no barrier to it was searched for.", "eV": {"r²SCAN+rVV10": 1.19, "HSE06-D3(BJ)": 1.1, "rev-vdW-DF2": 1.05, "RPBE": 0.4}, "agreement": "The slab's 3 methods with dispersion agree on the sign, and span 0.14 eV, or 12% of r²SCAN+rVV10's value. RPBE, without dispersion, has the same sign as r²SCAN+rVV10.", "zero_point_term_to_add_eV": {"r²SCAN+rVV10": -0.13}}], "notes": ["A separate search over sites and conformers found no product of this equation alone that lies more than 0.05 eV below this path's."], "states": {"about": "All of these are r²SCAN+rVV10's, unless a key names another method. An atom's number is its place in the cell, and a bonded neighbour is any atom within about 1.3 times the sum of the covalent radii, which at a saddle can be a mere contact. Energies count from the surface before the step, with any arriving gas far away. Stiff vibrations are the harmonic ones above 1300 cm⁻¹, of the atoms around the reacting bonds alone. A slab's gap and edges are those of the whole thin slab at its k-points, surface states and underside included, so they aren't the material's own. Where a molecule has no bound empty level, its LUMO is a state of its box. The dipole is the whole cell's, and is positive where its positive end is on top. Bader's charges are from VASP's smooth valence density, in basins that critic2 found, and in tests lay up to 0.23 e from those of our DFT code (about 6% of Si's, and 10% of H's). ", "in_order": [{"state": "the surface before the step", "is": "a minimum", "lengths_Å": {"O131–Zr105": 2.11}, "stiff_vibrations_per_cm": [3546, 3795], "bonded_neighbours_Å": {"Zr105": "O110 2.08, O131 2.11, O99 2.13, O108 2.17, O120 2.19, O96 2.19, O87 2.28", "Zr115": "O91 2.00, O110 2.06, O94 2.13, O118 2.17, O125 2.18, O121 2.19", "O131": "H142 0.96, Zr105 2.11"}, "bader_charges_e": {"Zr105": 2.68, "Zr115": 2.67, "O131": -1.33}, "gap_eV": {"r²SCAN+rVV10": 4.48, "HSE06-D3(BJ)": 5.58}, "band_edges_from_the_vacuum_eV": {"r²SCAN+rVV10": {"highest_filled": -6.65, "lowest_empty": -2.17}, "HSE06-D3(BJ)": {"highest_filled": -7.37, "lowest_empty": -1.79}}, "dipole_e_Å": -0.01}, {"state": "the arriving gas", "is": "a molecule of HI", "lengths_Å": {"I145–H146": 1.61}, "stiff_vibrations_per_cm": [2345], "bonded_neighbours_Å": {"I145": "H146 1.61", "H146": "I145 1.61"}, "bader_charges_e": {"I145": 0.04, "H146": -0.04}, "homo_lumo_gap_eV": {"r²SCAN+rVV10": 5.61, "HSE06-D3(BJ)": 6.2}}, {"state": "the path's start", "is": "no minimum, but the point from which DFT's free relaxation began, as the potential's search placed it", "energy_eV": -0.22, "lengths_Å": {"Zr115–I145": 4.94, "O131–H146": 2.56, "I145–H146": 1.62, "O131–Zr105": 2.13}}, {"state": "the path's end", "is": "a minimum", "energy_eV": -1.71, "lengths_Å": {"Zr115–I145": 3.09, "O131–H146": 1.0, "I145–H146": 3.47, "O131–Zr105": 2.31}, "stiff_vibrations_per_cm": [1623, 3021, 3736, 3738], "bonded_neighbours_Å": {"Zr105": "O110 2.07, O99 2.12, O108 2.15, O96 2.17, O120 2.17, O87 2.18, O131 2.31", "Zr115": "O110 2.07, O91 2.08, O94 2.14, O121 2.19, O118 2.19, O125 2.27, I145 3.09", "O131": "H142 0.97, H146 1.00, Zr105 2.31", "I145": "Zr115 3.09", "H146": "O131 1.00"}, "bader_charges_e": {"Zr105": 2.67, "Zr115": 2.63, "O131": -1.34, "I145": -0.68, "H146": 0.7}, "gap_eV": {"r²SCAN+rVV10": 3.81, "HSE06-D3(BJ)": 4.61}, "dipole_e_Å": -0.26}, {"state": "the surface after the step", "is": "a minimum", "lengths_Å": {"Zr115–I145": 3.07}, "stiff_vibrations_per_cm": [3812], "bonded_neighbours_Å": {"Zr105": "O110 2.04, O87 2.10, O120 2.11, O99 2.12, O108 2.16, O96 2.17", "Zr115": "O91 2.06, O110 2.13, O121 2.18, O118 2.18, O94 2.19, O125 2.20, I145 3.07", "I145": "Zr115 3.07"}, "bader_charges_e": {"Zr105": 2.64, "Zr115": 2.65, "I145": -0.68}, "gap_eV": {"r²SCAN+rVV10": 3.66, "HSE06-D3(BJ)": 4.45}, "band_edges_from_the_vacuum_eV": {"r²SCAN+rVV10": {"highest_filled": -6.25, "lowest_empty": -2.6}, "HSE06-D3(BJ)": {"highest_filled": -6.68, "lowest_empty": -2.23}}, "dipole_e_Å": -0.32}, {"state": "the leaving gas", "is": "a molecule of H₂O", "lengths_Å": {"O131–H146": 0.96}, "stiff_vibrations_per_cm": [1634, 3782, 3885], "bonded_neighbours_Å": {"O131": "H142 0.96, H146 0.96", "H146": "O131 0.96"}, "bader_charges_e": {"O131": -1.24, "H146": 0.62}, "homo_lumo_gap_eV": {"r²SCAN+rVV10": 7.2, "HSE06-D3(BJ)": 7.96}}]}, "structures": {"about": "Positions in Å of the reacting groups and the atoms that hold them, with the vacuum along +z. The minima and saddles are r²SCAN+rVV10's. The slab is periodic in its plane, so two bonded atoms may be printed a cell apart.", "the path's start": "O87 -3.99 9.41 12.62; O91 -5.90 6.42 13.70; O94 -8.71 7.32 14.01; O96 -2.39 11.02 14.01; O99 -3.18 7.46 14.25; Zr105 -3.63 9.44 14.88; O108 -4.73 11.30 14.93; O110 -5.63 8.88 14.99; Zr115 -6.92 7.29 15.18; O118 -7.90 5.39 15.56; O120 -1.59 9.09 15.57; O121 -8.04 9.10 15.70; O125 -5.24 6.42 16.28; O131 -3.96 9.19 16.97; H142 -3.14 9.20 17.47; I145 -6.35 7.89 20.05; H146 -5.26 8.61 19.09", "the path's end": "O87 -4.00 9.41 12.64; O91 -5.89 6.40 13.74; O94 -8.71 7.31 14.04; O96 -2.42 11.02 13.99; O99 -3.17 7.43 14.22; Zr105 -3.65 9.42 14.79; O108 -4.70 11.25 15.14; O110 -5.63 8.86 15.02; Zr115 -6.96 7.29 15.28; O118 -7.90 5.32 15.47; O120 -1.64 9.10 15.56; O121 -8.05 9.16 15.63; O125 -5.08 6.45 16.25; O131 -3.87 8.69 16.97; H142 -2.99 8.47 17.32; I145 -7.45 7.24 18.33; H146 -4.37 7.83 16.86"}, "run_times": ["search for the step's paths with the learned potential PET-MAD and D3(BJ) (146 atoms): 2,239 s on 16 vCPUs (AMD EPYC).", "starts for a second search with the learned potential PET-MAD and D3(BJ) (146 atoms): 403 s on 8 vCPUs (AMD EPYC).", "searches for saddles and their ends with a learned potential, and not DFT (146 atoms): 118 s on one shared H100.", "single points on a second search's paths with the learned potential PET-MAD and D3(BJ) (146 atoms): 218 s on 4 vCPUs (AMD EPYC).", "r²SCAN+rVV10 relaxation in VASP, with the learned potential PET-MAD choosing the steps, 8 runs (143 to 144 atoms): 501 to 881 s each on 32 vCPUs (AMD EPYC, Intel Xeon).", "r²SCAN+rVV10 single point in VASP, after a rough start in RPBE, 10 runs (143 to 146 atoms): 351 to 717 s each on 32 vCPUs (AMD EPYC, Intel Xeon).", "r²SCAN+rVV10 relaxation of a molecule in VASP, with the learned potential PET-MAD choosing the steps, 2 runs (2 to 3 atoms): 52 to 100 s each on 8 vCPUs (AMD EPYC).", "r²SCAN+rVV10 single point of a molecule in VASP, after a rough start in RPBE, 2 runs (2 to 3 atoms): 110 to 125 s each on 8 vCPUs (AMD EPYC).", "r²SCAN+rVV10 search for saddles and their ends in VASP, with the learned potential PET-MAD choosing the steps (146 atoms): 3,418 s on 32 vCPUs (AMD EPYC).", "search for the lowest product with the learned potential PET-MAD and D3(BJ) (146 atoms): 450 s on 16 vCPUs (Intel Xeon).", "first guesses at the step's saddles with the learned potential PET-MAD and D3(BJ) (146 atoms): 458 s on 16 vCPUs (AMD EPYC).", "relaxations with a learned potential, and not DFT (143 atoms): 27 s on one shared H100.", "checks of the proposed structures with the learned potential PET-MAD and D3(BJ) (146 atoms): 45 s on 8 vCPUs (Intel Xeon).", "relaxations with the learned potential PET-MAD and D3(BJ) (143 atoms): 52 s on 8 vCPUs (Intel Xeon).", "rev-vdW-DF2 single point of a molecule in VASP, after a rough start in RPBE, 2 runs (2 to 3 atoms): 33 to 37 s each on 8 vCPUs (AMD EPYC, Intel Xeon).", "RPBE single point of a molecule in VASP, after a rough start in RPBE, 2 runs (2 to 3 atoms): 17 to 20 s each on 8 vCPUs (AMD EPYC, Intel Xeon).", "HSE06-D3(BJ) single point of a molecule in VASP, after a rough start in RPBE, 2 runs (2 to 3 atoms): 26 to 28 s each on 8 vCPUs (AMD EPYC, Intel Xeon).", "rev-vdW-DF2 single point in VASP, after a rough start in RPBE, 3 runs (143 to 146 atoms): 306 to 437 s each on 16 vCPUs (AMD EPYC, Intel Xeon).", "RPBE single point in VASP, after a rough start in RPBE, 3 runs (143 to 146 atoms): 275 to 374 s each on 16 vCPUs (AMD EPYC, Intel Xeon).", "HSE06-D3(BJ) single point in VASP, after a rough start in RPBE, 3 runs (143 to 146 atoms): 1,268 to 1,471 s each on 32 vCPUs (AMD EPYC, Intel Xeon).", "r²SCAN+rVV10 force constants by finite differences in VASP, 3 runs (143 to 146 atoms): 9,423 to 13,028 s each on 32 vCPUs (AMD EPYC, Intel Xeon).", "r²SCAN+rVV10 force constants by finite differences in VASP, 2 runs (2 to 3 atoms): 300 to 362 s each on 8 vCPUs (AMD EPYC, Intel Xeon)."]}